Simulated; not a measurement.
{"formula": "Pr4O4S3", "space_group": "Amm2", "property": "band gap", "method": {"name": "HSE06, without phonons or spin–orbit coupling", "program": "our DFT code", "known_error": "In our tests on six semiconductors with 4f electrons in the core, HSE06's gap was narrower than the measured one, mostly an edge of absorption, by 0.35 eV on average and by up to 0.6."}, "notes": ["Real 4f levels can lie within the gap, and absorb light below it.", "Coordinates of k are in the reciprocal axes of the conventional cell.", "The remaining notes are on the crystal's structure and ground state.", "Pr is calculated as trivalent, with its 4f electrons held in the core, so their moment and levels are left out. Its PAW file is pslibrary's, regenerated with an added f projector that was set by agreement with VASP.", "Pr's filled 4f level can really lie above the anions' bands, and narrow the gap greatly. Pr₂O₃'s measured optical gap is 3.9 eV (quoted by Boust et al., arXiv:2110.00400), while in our test HSE06 gave 5.3 with Pr's 4f shell frozen."], "values": {"band_gap_eV": 3.27, "gap_type": "direct", "valence_top_at": "zone-boundary point k = (0.5, 0, 0)", "conduction_bottom_at": "zone-boundary point k = (0.5, 0, 0)", "least_direct_gap_eV": 3.27}, "structure": {"cell": {"a": 8.451, "b": 3.989, "c": 12.756}, "sites": [["Pr", "2a", 0, 0, 0], ["Pr", "2b", 0.5, 0, 0.0185], ["Pr", "4c", 0.2348, 0, 0.6933], ["O", "2a", 0, 0, 0.5934], ["O", "2b", 0.5, 0, 0.6217], ["O", "4c", 0.2436, 0, 0.0909], ["S", "2a", 0, 0, 0.3169], ["S", "4c", 0.3727, 0, 0.3562]], "relaxed_in": "r²SCAN", "starting_structure": "a calculated one from the Alexandria database"}, "ground_state": {"method": "r²SCAN", "program": "our DFT code", "energy_above_hull_meV_per_atom": 15, "band_gap_eV": 2.59, "magnetic_order_without_4f_moments": "none"}, "run_times": {"this_property": ["Our DFT code, HSE06 single point with band energies (11 atoms, 48 k-points, bands at 1 k-point): 60 s on 16 vCPUs (Intel Xeon)."]}}